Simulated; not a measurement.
{"formula": "V7Pt", "space_group": "I4/mmm", "property": "relaxed structure and formation energy", "method": {"name": "r²SCAN", "program": "dft", "known_error": "On alloys and other crystals with few anions or none in our tests, it missed measured formation enthalpies by 0.05 eV per atom and volumes by 1.5% on average. Its competing phases and elements may have used any of our builds. Put on one zero, their energies agreed within 0.13 meV per atom in nine of ten, but about one magnetic run in fifty ended in another state."}, "notes": ["A learned potential took the relaxation's first steps, and DFT finished it. No distortion of lower symmetry was looked for, except any that an order of spins or orbitals brings, so the crystal may be unstable against one.", "The values with spin–orbit coupling rest on a further run, with no atom moved. All the others leave it out.", "The hull is built from a list of measured and predicted phases of these elements, in the same method. Most of those were relaxed by a learned potential and then loosely by DFT, which in a few left the potential's cell as it was.", "In our tests the cohesive energies of 22 transition metals missed by 0.4 eV per atom on average, and a compound carries its elements' errors in proportion.", "The states at the Fermi level are averaged over about 0.1 eV.", "A label such as V1 counts that element's sites, in the structure's order.", "The formation energy is relative to bcc V and fcc Pt.", "Our list of phases has no other structure of this formula, so none was compared."], "structure": {"cell": {"a": 4.22, "c": 11.978}, "sites": [["V", "2a", 0, 0, 0], ["V", "4e", 0, 0, 0.246], ["V", "8g", 0, 0.5, 0.1291], ["Pt", "2b", 0, 0, 0.5]], "relaxed_in": "r²SCAN", "before_relaxation": {"source": "a calculated one from the Alexandria database", "space_group": "I4/mmm", "cell": {"a": 4.251, "c": 12.028}, "sites": [["V", "2a", 0, 0, 0], ["V", "4e", 0, 0, 0.2461], ["V", "8g", 0, 0.5, 0.1294], ["Pt", "2b", 0, 0, 0.5]]}}, "values": {"formation_energy_eV_per_atom": -0.27, "energy_above_hull_meV_per_atom": 14, "cohesive_energy_eV_per_atom": 5.07, "band_gap_eV": 0.0, "states_at_fermi_level_per_eV_per_atom": 0.65, "unenhanced_sommerfeld_coefficient_mJ_per_K2_per_mol_of_atoms": 1.52, "density_g_per_cm3": 8.59, "volume_Å3_per_atom": 13.33, "magnetic_order": "none", "formation_energy_with_spin_orbit_eV_per_atom": -0.276, "band_gap_with_spin_orbit_eV": 0.0, "states_at_fermi_level_with_spin_orbit_per_eV_per_atom": 0.64, "dimensions_of_bonding": 3, "is_polar": false, "nearest_neighbours_Å": {"V–V": 2.53, "V–Pt": 2.62}, "neighbours": {"V1": "10 V (8 at 2.62 and 2 at 2.95 Å) and 4 Pt at 2.98 Å", "V2": "13 V (8 at 2.53 to 2.59 and 5 at 2.95 to 2.99 Å) and 1 Pt at 3.04 Å", "V3": "12 V at 2.53 to 3.09 Å and 2 Pt at 2.62 Å", "Pt": "14 V (8 at 2.62, 4 at 2.98 and 2 at 3.04 Å)"}, "lowest_mixture_of_other_formulas": [{"formula": "V11Pt", "space_group": "Immm", "share_of_atoms": 0.6, "formation_energy_eV_per_atom": -0.194, "structure_is_by_analogy": true}, {"formula": "V13Pt3", "space_group": "Fm-3", "share_of_atoms": 0.4, "formation_energy_eV_per_atom": -0.419, "structure_is_from": "our own calculations"}], "energy_above_that_mixture_meV_per_atom": 14}, "notes_on_the_results": {"notes": ["The relaxed crystal is itself among the listed phases, one from Alexandria.", "No lower state came from starting with parallel or opposed spins. The first, coarse run had moments, which died in the relaxation."]}, "run_times": {"relaxation_and_ground_state": ["The learned potential PET-OMat, first guess at the structure, which DFT may not use (8 atoms): 8 s on 4 vCPUs (AMD EPYC).", "r²SCAN single point, 12 runs: from 6 s (8 atoms, 288 k-points, light settings) to 32 s (16 atoms, 144 k-points, spin-polarised, light settings) on 4 vCPUs (AMD EPYC), summing to 3.0 min.", "r²SCAN single point, 2 runs (16 atoms, 144 k-points, spin-polarised, light settings): 8 to 16 s each on 16 vCPUs (AMD EPYC).", "r²SCAN relaxation, 3 runs (8 atoms): from 9 s (864 k-points, 4 steps) to 15 s (400 k-points, spin-polarised, 5 steps) on 16 vCPUs (AMD EPYC), summing to 35 s.", "r²SCAN single point with band energies (8 atoms, 400 k-points, bands at 184 k-points): 20 s on 4 vCPUs (AMD EPYC).", "r²SCAN single point with density of states (8 atoms, 243 k-points, 1,944-point k-mesh for the density of states): 13 s on 4 vCPUs (AMD EPYC).", "r²SCAN+SOC single point with density of states (8 atoms, 243 k-points, 1,944-point k-mesh for the density of states): 16 s on 16 vCPUs (AMD EPYC).", "Together these used 35 vCPU-minutes."]}}